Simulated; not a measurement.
{"formula": "Li2O", "space_group": "Fm-3m", "property": "relaxed structure and ground state", "method": {"name": "r²SCAN+D3", "program": "dft", "in_general": "The crystal is relaxed with density functional theory in a plane-wave PAW code, using r²SCAN+D3, with spin. That is r²SCAN, a meta-GGA functional, with the D3(BJ) correction for dispersion forces. DFT starts from a learned potential's guess (PET-MAD or PET-OMat) where that lies near the starting structure, and from the starting structure too where the guess goes far. A few collinear magnetic orders are tried wherever a moment survives, and the relaxation keeps the starting symmetry unless such an order lowers it. All this is at 0 K, for perfectly ordered crystals, without zero-point energy, spin–orbit coupling or a Hubbard U. D3 adds an attraction between pairs of atoms, whose strength goes by their elements and their numbers of neighbours. It is used with Becke–Johnson damping and without its three-body term. D4 has one, but its pair terms differ too, since they depend on charges and have other fitted numbers. In the binding between layers, chains or molecules, that difference outweighed the triples in about half of 38 crystals that we compared. For some elements the pairs' strength can change abruptly with the number of neighbours, which put steps of up to 75 meV per atom in the energies of their measured crystals as we scaled the cells. Such steps turned up with Cr, Mn, Fe, Co, Ni, Ge, Mo, Tc, Ru, Pd, In, Sn, W, Re, Tl and Pb, though seldom with some of them."}, "structure": {"cell": {"a": 4.527}, "sites": [["Li", "8c", 0.25, 0.25, 0.25], ["O", "4a", 0, 0, 0]], "relaxed_in": "r²SCAN+D3", "starting_structure": "a measured one from the Crystallography Open Database", "before_relaxation": {"space_group": "Fm-3m", "cell": {"a": 4.614}, "sites": [["Li", "8c", 0.25, 0.25, 0.25], ["O", "4a", 0, 0, 0]]}}, "values": {"volume_Å3_per_atom": 7.73, "density_g_per_cm3": 2.14, "formation_energy_eV_per_atom": -2.06, "band_gap_eV": 5.83, "least_direct_gap_eV": 6.45, "magnetic_order": "none"}, "measured": ["Measured at an unlisted temperature: a = 4.614 Å (David et al., Journal of the American Chemical Society, 2007; COD 4121514). The relaxed volume is 5.5% smaller."], "notes_on_the_results": {"notes": ["Relaxed Li₂O: space group Fm-3m, 3 atoms in the primitive cell, 7.73 Å³ per atom, 2.14 g/cm³", "Neighbours: Li has 4 O at 1.96 Å [LiO₄ tetrahedron]. O has 8 Li at 1.96 Å [OLi₈ cube]. The shortest Li–Li distance is 2.26 Å.", "Formation energy: −2.060 eV per atom, from bcc Li (space group Im-3m) and O₂ molecules.", "Magnetism: no moments survive from a start with parallel spins.", "Band gap (r²SCAN+D3): 5.83 eV, indirect, from Γ to X. The least direct gap is 6.45 eV, at Γ."]}, "run_times": {"this_calculation": ["r²SCAN+D3 single point, 2 runs (3 atoms): 2 s (12×12×12 k-mesh) and 4 s (7×7×7 k-mesh, spin-polarised) on 4 vCPUs (Intel Xeon).", "r²SCAN+D3 relaxation (3 atoms, 7×7×7 k-mesh, 5 steps): 4 s on 4 vCPUs (Intel Xeon).", "r²SCAN+D3 single point with band energies, 3 runs (3 atoms, 7×7×7 k-mesh): from 1 s (bands at 18 k-points) to 2 s (bands at 96 k-points) on 4 vCPUs (Intel Xeon), summing to 4 s.", "s-dftd3, D3 dispersion energies at several volumes (3 atoms): 1 s on 4 vCPUs (AMD EPYC).", "Together these used 60 vCPU-seconds."]}}